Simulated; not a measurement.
{"formula": "Al3BC3", "space_group": "P6_3cm", "property": "spin–orbit splittings at the band edges", "method": {"name": "r²SCAN with spin–orbit coupling", "program": "dft", "known_error": "In our tests on 11 semiconductors with no atom heavier than tellurium, r²SCAN's split-off energies were typically 5% under the measured ones (in Carrier and Wei, arXiv:cond-mat/0403409), while its gaps are usually too narrow, and its spin splittings have had only one test against measurement (Sakano et al., arXiv:1205.3005)."}, "notes": ["The bands, and so the gap, were made self-consistent with spin–orbit coupling, with no atom moved.", "The remaining notes are on the crystal's structure and ground state.", "The gap in r²SCAN is typically 20 to 30% too narrow, by our tests."], "structure": {"cell": {"a": 5.901, "c": 15.854}, "sites": [["Al", "2a", 0, 0, 0], ["Al", "4b", "1/3", "2/3", 0.0288], ["Al", "6c", 0.3201, 0, 0.1442], ["Al", "6c", 0.3474, 0, 0.8894], ["B", "2a", 0, 0, 0.2767], ["B", "4b", "1/3", "2/3", 0.2608], ["C", "2a", 0, 0, 0.186], ["C", "2a", 0, 0, 0.3665], ["C", "4b", "1/3", "2/3", 0.1702], ["C", "4b", "1/3", "2/3", 0.3512], ["C", "6c", 0.3331, 0, 0.0169]], "relaxed_in": "r²SCAN", "starting_structure": "a calculated one from the Alexandria database"}, "values": {"r²SCAN_gap_without_the_coupling_eV": 2.09, "r²SCAN_gap_with_the_coupling_eV": 2.09, "valence_top_at": "Γ", "conduction_bottom_at": "M", "valence_spin_splitting_meV": 0, "valence_spin_splitting_coefficient_α_eV_Å": "under 0.05", "conduction_spin_splitting_meV": 0, "conduction_spin_splitting_coefficient_α_eV_Å": "under 0.05"}, "ground_state": {"method": "r²SCAN", "program": "dft", "energy_above_hull_meV_per_atom": 0, "magnetic_order": "none"}, "notes_on_the_results": {"notes": ["Without the coupling, neither edge is a threefold level that lies clear of the other bands, so no split-off energy is given.", "Spins at the valence edge: the band's two branches lie within 1 meV of each other. Near Γ they have no splitting that is linear in k, or one with a coefficient under 0.05 eV Å.", "Spins at the conduction edge: the band's two branches lie within 1 meV of each other. Near M they have no splitting that is linear in k, or one with a coefficient under 0.05 eV Å."]}, "run_times": {"this_property": ["r²SCAN+SOC single point with band energies (42 atoms, 32 k-points, with a search for the band edges over many further k-points): 70 s on 16 vCPUs (AMD EPYC)."]}}